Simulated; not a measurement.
{"formula": "BeO", "space_group": "I4/m", "property": "spin–orbit splittings at the band edges", "method": {"name": "r²SCAN with spin–orbit coupling", "program": "dft", "known_error": "In our tests on 11 semiconductors with no atom heavier than tellurium, r²SCAN's split-off energies were typically 5% under the measured ones (in Carrier and Wei, arXiv:cond-mat/0403409), while its gaps are usually too narrow, and its spin splittings have had only one test against measurement (Sakano et al., arXiv:1205.3005)."}, "notes": ["The bands, and so the gap, were made self-consistent with spin–orbit coupling, with no atom moved.", "The crystal has an inversion, which with time reversal keeps every level twofold, so no band's spins are split.", "The remaining notes are on the crystal's structure and ground state.", "The gap in r²SCAN is typically 20 to 30% too narrow, by our tests."], "caution": "The crystal's structure or ground state is in some doubt; see the notes after the results.", "values": {"r²SCAN_gap_without_the_coupling_eV": 7.23, "r²SCAN_gap_with_the_coupling_eV": 7.23, "valence_top_at": "Γ", "conduction_bottom_at": "Γ", "valence_spin_splitting_meV": 0, "valence_spin_splitting_coefficient_α_eV_Å": 0, "conduction_spin_splitting_meV": 0, "conduction_spin_splitting_coefficient_α_eV_Å": 0}, "measured": ["Measured on BeO (wurtzite, P63mc): band gap 10.63 eV (77 K, direct).", "Measured on BeO (P63mc): band gap 10.5 eV.", "Measured on BeO (P63mc): band gap 10.6 eV."], "structure": {"cell": {"a": 6.786, "c": 2.763}, "sites": [["Be", "8h", 0.1292, 0.2959, 0], ["O", "8h", 0.1035, 0.718, 0]], "relaxed_in": "r²SCAN", "starting_structure": "a calculated one from the Alexandria database"}, "ground_state": {"method": "r²SCAN", "program": "dft", "energy_above_hull_meV_per_atom": 104, "magnetic_order": "none"}, "notes_on_the_results": {"notes": ["Without the coupling, neither edge is a threefold level that lies clear of the other bands, so no split-off energy is given.", "The remaining notes are on the crystal's structure and ground state.", "The crystal lies 104 meV per atom above another structure of this formula, a measured one (COD 9008861) in space group P6_3mc."]}, "run_times": {"this_property": ["r²SCAN+SOC single point with band energies (8 atoms, 160 k-points, with a search for the band edges over many further k-points): 6 s on 16 vCPUs (AMD EPYC)."]}}